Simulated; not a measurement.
{"formula": "Am3N2", "space_group": "P-3m1", "property": "band gap", "method": {"name": "HSE06, without phonons or spin–orbit coupling", "program": "dft", "known_error": "In our tests HSE06 left no gap in two magnets that are measured to have one of about 1 eV or more."}, "notes": ["The calculation keeps the crystal's symmetry, so it could miss a gap that needs orbitals or charges to order, or atoms to pair.", "The remaining notes are on the crystal's structure and ground state.", "Nearly all the compounds of Am from which the hull is built are copies of like elements' compounds, so a missing competing phase is likelier than usual.", "A partly filled 5f shell has several states in r²SCAN, and a calculation can end in one that is up to 0.1 eV per atom above the lowest, with another gap and another ranking of the magnetic orders. In our tests, r²SCAN's volumes for metals with moments on americium ran from 4 to 15% too large. In our tests against measurement, r²SCAN bound trivalent americium too weakly, by about 0.8 eV for each Am atom, and tetravalent by 0.4. So it can make americium divalent where it really isn't.", "The ground state's moments on americium are the spins alone, without the orbital moments that spin–orbit coupling brings. In trivalent americium, the usual kind, the orbital moment cancels the spin, so americium may really have no moment.", "DFT can miss strong correlation in the 5f bands of americium, so the real states at the Fermi level may be quite different.", "r²SCAN+rVV10 can give a metal moments that are too large, or that the real one lacks, and can choose the wrong order."], "caution": "Some of these results are doubtful; see the notes after them.", "values": {"band_gap_eV": 0.0}, "structure": {"cell": {"a": 3.512, "c": 9.078}, "sites": [["Am", "1a", 0, 0, 0], ["Am", "2d", "1/3", "2/3", 0.3151], ["N", "2d", "1/3", "2/3", 0.8301]], "relaxed_in": "r²SCAN+rVV10", "starting_structure": "a guess, made by putting other elements into another crystal's structure, with its cell estimated from like compounds, by learned potentials and a fit to DFT's volumes"}, "ground_state": {"method": "r²SCAN+rVV10", "program": "dft", "energy_above_hull_meV_per_atom": 0, "band_gap_eV": 0.0, "band_gap_with_spin_orbit_eV": 0.0, "magnetic_order": "ferromagnetic", "kind_of_order_is_decided_in_this_method": false}, "notes_on_the_results": {"notes": ["Neither spin has a gap at the Fermi level in HSE06.", "HSE06's state is the lower of two that were found with the d or f orbitals filled differently, by 13 meV per atom.", "The remaining notes are on the crystal's structure and ground state.", "The magnetic order is undecided, since the lowest states are too close to rank with confidence.", "Spin–orbit coupling takes the ground state's density of states at the Fermi level from 0.69 to 0.90 per eV per atom. So large a change may come from a sharp peak, and is then unreliable."]}, "run_times": {"this_property": ["HSE06 single point with band energies, 2 runs (5 atoms, 192 k-points, bands at 6 k-points, spin-polarised): 1.7 to 4.5 min each on 16 vCPUs.", "PBEsol+U single point, 7 runs (5 atoms, 36 k-points, spin-polarised): 10 to 32 s each on 4 vCPUs (Intel Xeon), summing to 2.0 min.", "PBEsol+U search for the lowest filling of the orbitals (5 atoms, 36 k-points, spin-polarised, light settings): 2.0 min on 4 vCPUs (Intel Xeon).", "Together these used 1.9 vCPU-hours."]}}